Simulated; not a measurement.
{"formula": "C20H14F2", "space_group": "P2_1/c", "property": "refractive index and optical absorption", "method": {"name": "r²SCAN+rVV10 by independent particles, moved to HSE06's gap, without excitons, local fields, phonons or spin–orbit coupling", "program": "dft", "known_error": "In our tests on three crystals of molecules or rare-gas atoms the refractive index was 6 to 9% too high, partly because their relaxed cells are denser than the measured ones."}, "notes": ["Local fields, which are strong in a molecule or a molecular ion, would lower the index most along its bonds, and can halve the birefringence.", "The onsets rest on HSE06's gap, which is too narrow in such crystals, and leave out excitons, which lower a real edge and so take back much of that error, or reverse it. In our two tests, that gap lay 0.3 and 0.4 eV above the measured edge of absorption.", "Coordinates of k are in the reciprocal axes of the conventional cell.", "The remaining notes are on the crystal's structure and ground state.", "In a crystal of molecules, the gap in r²SCAN+rVV10 was typically 35 to 45% narrower than by G₀W₀ in our tests."], "values": {"refractive_index_at_long_wavelengths": 1.95, "electronic_permittivity": 3.81, "refractive_index_at_589_nm": 2.08, "refractive_index_at_589_nm_by_polarisation": {"along b": 1.83, "at 19° from a": 2.04, "at 29° from c": 2.33}, "birefringence_at_long_wavelengths": 0.411, "birefringence_at_589_nm": 0.506, "abbe_number": 8.7, "onset_of_direct_absorption_at_1_per_μm_eV": 3.19, "onset_above_band_gap_eV": 0.07, "onset_of_direct_absorption_at_10_per_μm_eV": 3.37, "direct_absorption_at_589_nm_per_μm": 0, "efficiency_of_an_ideal_solar_cell_0.5_μm_thick_by_direct_absorption_percent": 2.8}, "structure": {"cell": {"a": 8.133, "b": 12.474, "c": 6.567, "beta": 99.97}, "sites": [["C", "4e", 0.0077, 0.1639, 0.4869], ["C", "4e", 0.0331, 0.1099, 0.6787], ["C", "4e", 0.0804, 0.5017, 0.5604], ["C", "4e", 0.1046, 0.5581, 0.7549], ["C", "4e", 0.1463, 0.6673, 0.1386], ["C", "4e", 0.1946, 0.1063, 0.8065], ["C", "4e", 0.2142, 0.0514, 0.9892], ["C", "4e", 0.2619, 0.5627, 0.8845], ["C", "4e", 0.2778, 0.6156, 0.0695], ["C", "4e", 0.3396, 0.1631, 0.7421], ["H", "4e", 0.112, 0.2031, 0.4359], ["H", "4e", 0.166, 0.7069, 0.2875], ["H", "4e", 0.3152, 0.249, 0.719], ["H", "4e", 0.3379, 0.0491, 0.0818], ["H", "4e", 0.3707, 0.5243, 0.8435], ["H", "4e", 0.3663, 0.1324, 0.5951], ["H", "4e", 0.4518, 0.1542, 0.8589], ["F", "4e", 0.4295, 0.6168, 0.1941]], "relaxed_in": "r²SCAN+rVV10", "starting_structure": "a measured one from the Crystallography Open Database"}, "ground_state": {"method": "r²SCAN+rVV10", "program": "dft", "energy_above_hull_meV_per_atom": 149, "magnetic_order": "none"}, "notes_on_the_results": {"notes": ["Every transition is moved up by 0.59 eV, which makes the least direct gap 3.16 eV, as in HSE06. The band gap in HSE06 is 3.12 eV, and without phonons nothing is absorbed between the two.", "The transition across r²SCAN+rVV10's least direct gap, at the zone-boundary point k = (0.5, 0, 0), is weak: its Kane energy 2|p|²/m is 0.22 eV, as a mean over polarisations. The first transition at that point whose mean Kane energy is 1 eV or more lies 0.42 eV higher.", "Some polarisation reaches 1 per μm at 3.16 eV, and at 3.53 eV all of them do, a spread of 0.37 eV. The first polarisation lies along b and the last at 42° from c, 90° apart.", "Up to 10 eV, the mean ε₂, smoothed by 0.1 eV, has peaks of 8.7 at 4.2 eV, 2.8 at 5.2 eV, 2.8 at 6.2 eV and 1.5 at 7.0 eV.", "Sunlight (AM1.5G) offers 1.3 mA/cm² above the band gap of 3.12 eV, of which a film 500 nm thick on a mirror, with no reflection at its front, absorbs 1.1. With only the radiative loss of a perfect absorber with that gap, a film's efficiency would be 2.8%."]}, "run_times": {"this_property": ["HSE06 single point with band energies (72 atoms, 20 k-points, bands at 7 k-points): 69 s on 32 vCPUs (Intel Xeon).", "r²SCAN+rVV10 single point with independent-particle optics (72 atoms, 36 k-points, 18-point k-mesh for the optics, 273 bands, k·p interpolation between the k-points): 35 s on 16 vCPUs (AMD EPYC).", "r²SCAN+rVV10 single point with independent-particle optics (72 atoms, 36 k-points, 1 k-point for the optics, 98 empty bands): 39 s on 16 vCPUs (Intel Xeon).", "Together these used 57 vCPU-minutes."]}}